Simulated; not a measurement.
{"formula": "Zr3NiPt2ZnAl2", "space_group": "Amm2", "property": "surface energy and work function", "of": {"face": "(0 1 1)", "terminations": ["Zn, with ZrNiAl at 1.54 Å beneath it as cut", "Pt, with Zr at 0.39 Å beneath it as cut"]}, "method": {"name": "r²SCAN on a slab", "program": "dft", "known_error": "In our r²SCAN tests, work functions were 0.2 eV too low on average and up to 0.7 (37 faces of 16 crystals), and five elements' mean surface energies within 21% of measurement; compounds' are untested."}, "notes": ["The slab has no spin, so any moment that Ni would take up at the face is left out.", "The surface stress is rough: in our test on one face of a metal, it went from 0.8 to 1.9 N/m with the mesh and the thickness.", "The cut breaks 16.1 Zr–Zn (2.99 to 3.02 Å), 8.0 Pt–Zn (2.75 Å), 8.0 Zr–Al (3.05 Å), 8.0 Zr–Pt (2.80 Å), 4.0 Pt–Al (2.71 Å), 4.0 Zr–Ni (2.81 Å) and 4.0 Zr–Zr (3.68 Å) bonds per nm², for the two new faces together.", "The slab's two sides differ, so its energy and stress are their means, and any pair of numbers is in the order of the terminations.", "The slab is bare and stoichiometric. A learned potential (PET-OMat) chose its cut and starting positions, from which r²SCAN relaxed it, with its middle held. A reconstruction may have been missed, and no other thickness was tried.", "The values leave out spin–orbit coupling."], "values": {"mean_surface_energy_J_per_m2": 2.02, "work_function_eV": [4.25, 4.45], "mean_tensile_surface_stress_averaged_over_directions_N_per_m": 0.4, "outer_atoms_move_out_from_slab_middle_A": [{"Zn": -0.29}, {"Pt": -0.17}]}, "structure": {"cell": {"a": 3.517, "b": 12.203, "c": 7.127}, "sites": [["Zr", "2a", 0, 0, 0], ["Zr", "4d", 0, 0.1959, 0.3925], ["Ni", "2a", 0, 0, 0.5992], ["Pt", "4e", 0.5, 0.1699, 0.0902], ["Zn", "2b", 0.5, 0, 0.3439], ["Al", "4e", 0.5, 0.1211, 0.718]], "relaxed_in": "r²SCAN", "starting_structure": "a calculated one from the Open Quantum Materials Database", "slab": {"atoms": 27, "thickness_A": 18.5, "surface_cell": {"a": 3.52, "b": 7.07, "gamma": 90.0}}}, "ground_state": {"method": "r²SCAN", "program": "dft", "energy_above_hull_meV_per_atom": 0, "magnetic_order": "none"}, "notes_on_the_results": {"notes": ["Another cut of this face gives 2.06 J/m², as the mean of its two sides."]}, "run_times": {"this_property": ["The learned potential PET-OMat, first guess at the structure, which DFT may not use (9 atoms): 10 s on 4 vCPUs (AMD EPYC).", "The learned potential PET-OMat, screening and relaxations of candidate slabs, 3 runs (at most 112 atoms): from 55 s (1 face) to 3.2 min (12 faces) on 16 vCPUs, summing to 5.1 min.", "r²SCAN relaxation in a fixed cell, 6 runs (cell with vacuum): from 49 s (27 atoms, 66 k-points, 5 steps) to 4.8 min (54 atoms, 33 k-points, 6 steps) on 16 vCPUs, summing to 15 min.", "r²SCAN single point, 11 runs: from 47 s (27 atoms, 128 k-points, cell with vacuum) to 4.9 min (54 atoms, 64 k-points, cell with vacuum) on 16 vCPUs, summing to 22 min.", "Together these used 11 vCPU-hours.", "These runs were for 6 cuts of its faces together."]}}